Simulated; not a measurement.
{"material": "amorphous Al₂Hf₂O₇ on GaAs", "family": "amorphous insulators on silicon, germanium and other cubic channels", "design": {"channel": "GaAs", "host": "Hf", "guest": "Al", "share": 0.5, "nitrogen": 0}, "what": "one periodic stack of amorphous Al₂Hf₂O₇ and GaAs(001), with two interfaces", "formula": "Al26Ga48Hf26As40O103", "method": "A stack is periodic, with two abrupt interfaces on GaAs(001), and has no native oxide, interlayer, hydrogen or fixed charge. Both of the channel's faces end in Ga. The insulator has just enough extra anions to take the electrons of the faces' cut bonds. The insulator was melted and quenched between the faces by the learned potential PET-MAD, with every mass set to 25 u, under restraints that keep the channel whole, its back bonds free of anions, the anions apart and the film unpolarised. Then r²SCAN relaxed it for up to about eight steps at one k-point, with the channel's inner planes held, and lined up the two sides by the potentials at their atoms. The insulator's edges are medians over 6 cells of the glass alone, which PET-MAD quenched and r²SCAN relaxed. They are from PBE0 with 1/ε∞ of exact exchange, in one snapshot of PET-MAD's zero-point and 300 K vibrations. The channel's edges are HSE06's at r²SCAN's lattice, with the valence edge raised as spin–orbit coupling raises r²SCAN's. The code is our DFT code, but for the channel's lattice and spin–orbit shift and the glass's ε∞, which are VASP's.", "check_against_measurements": {"summary": "This method failed its check, against internal photoemission from one group on 12 channels and photoemission from seven groups on silicon. Between channels, a change in the insulator's conduction edge over the channel's valence edge was 0.68 eV off (root mean square), where 0.5 was allowed and predicting no change gives 0.70. A change of insulator was 0.69 eV off for electrons, against 0.64, and 0.87 for holes, against 0.92. Without silica, both were about twice as far off as predicting no change. Against internal photoemission, the conduction edges of insulators other than silica lay 0.5 eV too low on silicon, on average, and 0.5 eV too high on germanium. Barriers for holes were 0.7 eV too high on average, and Al₂O₃'s and HfO₂'s on silicon 0.9 to 2.3 eV too high. Nine of the alloy channels weren't compared, SiGe among them. The channel's gap, which the barrier for electrons subtracts, is unchecked, as are the density, the permittivity and the bonds.", "properties": {}}, "caveats": ["The potential feels no long-range field, and it sets where the ions near the interface end up, and so the interface's dipole. Melting eight pairs again in r²SCAN moved their mean barriers by up to 0.7 eV, and the standard errors leave that out.", "A stack has a gap if r²SCAN gives it over 0.3 eV at its one k-point. The others are averaged in, and the mean is unsound if they are the majority.", "By our own rule, a cell is partly crystallised if its cations' strongest Bragg peak is over half a perfect crystal's. Glassy ones have 0.15 to 0.4 of it, and some lie between.", "The hybrid's gaps of these glasses can miss those of real films by about 2 eV either way. Silica's is 9.9 eV against a measured 8.9 (Afanas'ev and Stesmans, 2000)."], "against_photoemission": "This very pair wasn't compared. In the check's Al₂O₃ on GaAs, the insulator's conduction edge over the channel's valence edge is 0.12 eV below one group's measured value, and the barrier for holes is 1.19 eV above what follows from that group's gap of the insulator. In the check's AlLaO₃ on GaAs, the insulator's conduction edge over the channel's valence edge is 0.48 eV above one group's measured value, and the barrier for holes is 0.13 eV below what follows from that group's gap of the insulator. This design may miss by another amount.", "this_stack": {"electron_barrier_ev": 2.107, "hole_barrier_ev": 3.304, "r2scan_gap_at_one_k_point_ev": 1.644}, "mean_of_all_stacks": {"electron_barrier_ev": 2.198, "hole_barrier_ev": 3.213, "percent_with_a_gap": 100.0}, "partly_crystallised": false, "strongest_bragg_peak_of_the_cations": 0.2, "mean_atom_of_the_channel_faces": {"bonds_to_insulator_anions": 2.062, "bonds_to_insulator_cations": 0.25, "bonds_along_the_face": 0.0, "share_with_under_four_bonds": 0.062}, "largest_force_left_ev_angstrom": 0.045, "quench_ps": 13.8, "structure_from_learned_potential": {"lattice_angstrom": [[11.336, 0.0, 0.0], [0.0, 11.336, 0.0], [0.0, 0.0, 31.345]], "sites_fractional": [["Ga", 0.9863, 0.9977, 0.4555], ["Ga", 0.2622, 0.3237, 0.4748], ["Ga", 0.9903, 0.5065, 0.4461], ["Ga", 0.2246, 0.7538, 0.4557], ["Ga", 0.4738, 0.9652, 0.4512], ["Ga", 0.7781, 0.284, 0.4477], ["Ga", 0.4924, 0.5192, 0.4421], ["Ga", 0.7758, 0.7826, 0.4513], ["As", 0.131, 0.3755, 0.4119], ["As", 0.366, 0.1346, 0.4196], ["As", 0.1158, 0.882, 0.4083], ["As", 0.3528, 0.632, 0.4035], ["As", 0.6268, 0.3835, 0.4055], ["As", 0.8736, 0.1276, 0.4075], ["As", 0.6267, 0.8763, 0.4056], ["As", 0.8672, 0.6333, 0.4043], ["Ga", 0.004, 0.2472, 0.3635], ["Ga", 0.2531, 0.0064, 0.3662], ["Ga", 0.0018, 0.7525, 0.3616], ["Ga", 0.2471, 0.4948, 0.3608], ["Ga", 0.4965, 0.2436, 0.3659], ["Ga", 0.7498, 0.0035, 0.3611], ["Ga", 0.4971, 0.7483, 0.3615], ["Ga", 0.7491, 0.5029, 0.3597], ["As", 0.125, 0.125, 0.3165], ["As", 0.375, 0.375, 0.3165], ["As", 0.125, 0.625, 0.3165], ["As", 0.375, 0.875, 0.3165], ["As", 0.625, 0.125, 0.3165], ["As", 0.875, 0.375, 0.3165], ["As", 0.625, 0.625, 0.3165], ["As", 0.875, 0.875, 0.3165], ["Ga", 0.0, 0.0, 0.2713], ["Ga", 0.25, 0.25, 0.2713], ["Ga", 0.0, 0.5, 0.2713], ["Ga", 0.25, 0.75, 0.2713], ["Ga", 0.5, 0.0, 0.2713], ["Ga", 0.75, 0.25, 0.2713], ["Ga", 0.5, 0.5, 0.2713], ["Ga", 0.75, 0.75, 0.2713], ["As", 0.125, 0.375, 0.226], ["As", 0.375, 0.125, 0.226], ["As", 0.125, 0.875, 0.226], ["As", 0.375, 0.625, 0.226], ["As", 0.625, 0.375, 0.226], ["As", 0.875, 0.125, 0.226], ["As", 0.625, 0.875, 0.226], ["As", 0.875, 0.625, 0.226], ["Ga", 0.0, 0.25, 0.1808], ["Ga", 0.25, 0.0, 0.1808], ["Ga", 0.0, 0.75, 0.1808], ["Ga", 0.25, 0.5, 0.1808], ["Ga", 0.5, 0.25, 0.1808], ["Ga", 0.75, 0.0, 0.1808], ["Ga", 0.5, 0.75, 0.1808], ["Ga", 0.75, 0.5, 0.1808], ["As", 0.125, 0.125, 0.1356], ["As", 0.375, 0.375, 0.1356], ["As", 0.125, 0.625, 0.1356], ["As", 0.375, 0.875, 0.1356], ["As", 0.625, 0.125, 0.1356], ["As", 0.875, 0.375, 0.1356], ["As", 0.625, 0.625, 0.1356], ["As", 0.875, 0.875, 0.1356], ["Ga", 0.0006, 0.0021, 0.0904], ["Ga", 0.2511, 0.2495, 0.0891], ["Ga", 0.0037, 0.503, 0.0906], ["Ga", 0.2505, 0.7513, 0.0894], ["Ga", 0.5007, 0.0045, 0.0881], ["Ga", 0.7493, 0.2466, 0.0916], ["Ga", 0.5018, 0.5032, 0.0896], ["Ga", 0.7487, 0.7498, 0.0899], ["As", 0.1339, 0.3843, 0.0442], ["As", 0.3747, 0.1304, 0.0407], ["As", 0.1304, 0.8842, 0.0453], ["As", 0.3795, 0.6311, 0.043], ["As", 0.6315, 0.3742, 0.0472], ["As", 0.8726, 0.1238, 0.0455], ["As", 0.6352, 0.8825, 0.0427], ["As", 0.882, 0.6292, 0.0454], ["Ga", 0.9918, 0.2639, 0.0068], ["Ga", 0.2581, 0.9944, 0.9952], ["Ga", 0.0115, 0.7557, 0.0017], ["Ga", 0.2785, 0.4872, 0.9973], ["Ga", 0.5069, 0.2595, 0.9992], ["Ga", 0.7933, 0.9727, 0.9959], ["Ga", 0.4838, 0.7835, 0.0011], ["Ga", 0.7854, 0.4709, 0.0067], ["Hf", 0.1502, 0.6366, 0.9093], ["Al", 0.7339, 0.2129, 0.844], ["O", 0.2917, 0.0267, 0.7711], ["O", 0.7617, 0.6359, 0.7621], ["O", 0.891, 0.3672, 0.9769], ["O", 0.8575, 0.6241, 0.6287], ["O", 0.3963, 0.4489, 0.6401], ["Hf", 0.1298, 0.004, 0.7406], ["Al", 0.6319, 0.1963, 0.5424], ["O", 0.5533, 0.6285, 0.4836], ["Hf", 0.704, 0.7242, 0.6291], ["Al", 0.3498, 0.269, 0.867], ["O", 0.6531, 0.0505, 0.553], ["O", 0.5997, 0.1831, 0.9625], ["Al", 0.4995, 0.3942, 0.5214], ["O", 0.1767, 0.8319, 0.7393], ["Hf", 0.1187, 0.1612, 0.915], ["Al", 0.9283, 0.5902, 0.5765], ["O", 0.3991, 0.1525, 0.8365], ["O", 0.9582, 0.7373, 0.5516], ["O", 0.3561, 0.948, 0.575], ["O", 0.5864, 0.0205, 0.6251], ["Al", 0.5061, 0.0418, 0.851], ["O", 0.0551, 0.4031, 0.7777], ["Hf", 0.4618, 0.6053, 0.5991], ["O", 0.2289, 0.013, 0.9334], ["Al", 0.0907, 0.3814, 0.5646], ["Al", 0.0811, 0.6723, 0.5232], ["O", 0.1089, 0.9748, 0.6751], ["Hf", 0.2346, 0.0146, 0.6227], ["O", 0.2052, 0.764, 0.5193], ["O", 0.9707, 0.657, 0.7964], ["O", 0.3395, 0.739, 0.6806], ["Al", 0.0191, 0.109, 0.5462], ["Al", 0.0003, 0.0955, 0.8343], ["O", 0.8857, 0.3943, 0.4735], ["O", 0.3776, 0.8257, 0.4613], ["O", 0.818, 0.3405, 0.7504], ["O", 0.4659, 0.5022, 0.8173], ["O", 0.0157, 0.9873, 0.7934], ["O", 0.1051, 0.2024, 0.8382], ["Al", 0.1252, 0.3363, 0.7337], ["O", 0.0165, 0.3269, 0.6927], ["O", 0.5532, 0.7544, 0.9502], ["O", 0.6334, 0.6267, 0.5774], ["O", 0.1076, 0.6665, 0.9693], ["Al", 0.9544, 0.9328, 0.6819], ["O", 0.9414, 0.4318, 0.5974], ["Hf", 0.9334, 0.4691, 0.66], ["O", 0.5476, 0.0071, 0.7955], ["O", 0.2788, 0.3386, 0.8226], ["O", 0.1831, 0.5267, 0.8506], ["O", 0.3649, 0.1741, 0.6268], ["O", 0.2566, 0.2612, 0.9093], ["O", 0.1234, 0.0958, 0.5869], ["Hf", 0.3515, 0.8972, 0.9105], ["Al", 0.7038, 0.2713, 0.6388], ["O", 0.8075, 0.1525, 0.6496], ["O", 0.746, 0.5207, 0.9519], ["O", 0.553, 0.0085, 0.7068], ["Hf", 0.3165, 0.2073, 0.7774], ["Hf", 0.4725, 0.5055, 0.6944], ["O", 0.6425, 0.3064, 0.8113], ["O", 0.083, 0.629, 0.47], ["O", 0.4248, 0.4707, 0.5609], ["Al", 0.772, 0.7691, 0.7342], ["O", 0.4379, 0.7467, 0.5492], ["O", 0.5669, 0.6017, 0.655], ["O", 0.5006, 0.9996, 0.9083], ["O", 0.4894, 0.2526, 0.5436], ["O", 0.9812, 0.2681, 0.5462], ["O", 0.0244, 0.7701, 0.8882], ["O", 0.3952, 0.9176, 0.8448], ["Hf", 0.6241, 0.2894, 0.7471], ["O", 0.4162, 0.3876, 0.979], ["O", 0.5419, 0.9084, 0.5037], ["Hf", 0.8722, 0.2136, 0.7069], ["Al", 0.4131, 0.4474, 0.927], ["Al", 0.407, 0.9329, 0.7888], ["O", 0.4632, 0.2249, 0.7481], ["Hf", 0.7719, 0.0196, 0.6053], ["O", 0.2233, 0.3324, 0.5317], ["O", 0.7987, 0.749, 0.9088], ["O", 0.0081, 0.3125, 0.8999], ["O", 0.3691, 0.8807, 0.977], ["Al", 0.4828, 0.7631, 0.4961], ["O", 0.7931, 0.3719, 0.6671], ["O", 0.6417, 0.1117, 0.8685], ["O", 0.907, 0.4553, 0.836], ["O", 0.1594, 0.1854, 0.7428], ["O", 0.9998, 0.039, 0.8869], ["O", 0.7367, 0.2324, 0.5024], ["O", 0.065, 0.0744, 0.4955], ["Al", 0.847, 0.8459, 0.5354], ["Hf", 0.8711, 0.5003, 0.7729], ["O", 0.274, 0.5157, 0.9378], ["O", 0.8798, 0.8892, 0.4798], ["O", 0.274, 0.3829, 0.7428], ["O", 0.1089, 0.6535, 0.6751], ["O", 0.9734, 0.5589, 0.901], ["O", 0.5785, 0.2401, 0.6691], ["O", 0.0723, 0.542, 0.5531], ["Al", 0.6279, 0.0791, 0.9247], ["O", 0.6024, 0.446, 0.7262], ["Al", 0.3088, 0.7259, 0.7371], ["O", 0.8516, 0.8592, 0.8433], ["O", 0.92, 0.874, 0.9739], ["O", 0.2786, 0.7474, 0.8985], ["Hf", 0.0554, 0.6905, 0.7366], ["O", 0.8966, 0.004, 0.5591], ["O", 0.6458, 0.4409, 0.5173], ["O", 0.1764, 0.364, 0.6106], ["O", 0.3742, 0.9843, 0.6665], ["O", 0.7428, 0.7383, 0.5069], ["O", 0.3987, 0.5911, 0.7416], ["O", 0.5252, 0.7979, 0.6224], ["O", 0.9499, 0.5491, 0.718], ["O", 0.2922, 0.6604, 0.6003], ["O", 0.4261, 0.8257, 0.7497], ["O", 0.7595, 0.0007, 0.9379], ["Al", 0.6422, 0.0144, 0.7507], ["Hf", 0.5909, 0.4462, 0.8541], ["Hf", 0.3042, 0.5039, 0.7925], ["Hf", 0.9034, 0.8938, 0.9078], ["O", 0.1877, 0.8436, 0.6107], ["O", 0.7439, 0.3268, 0.8828], ["Hf", 0.077, 0.3861, 0.8417], ["Hf", 0.4865, 0.8551, 0.6837], ["O", 0.4114, 0.4029, 0.475], ["O", 0.5236, 0.5423, 0.9066], ["O", 0.846, 0.1139, 0.8223], ["Hf", 0.8702, 0.4175, 0.9129], ["Al", 0.2886, 0.7979, 0.5665], ["O", 0.7262, 0.8483, 0.5799], ["Al", 0.2176, 0.7205, 0.6448], ["Hf", 0.8279, 0.3641, 0.537], ["O", 0.6698, 0.7843, 0.6914], ["O", 0.926, 0.8112, 0.719], ["Hf", 0.5323, 0.9208, 0.5707], ["O", 0.7528, 0.9081, 0.763], ["O", 0.8459, 0.9046, 0.6451], ["O", 0.7145, 0.2763, 0.583], ["Hf", 0.661, 0.6484, 0.922], ["O", 0.7209, 0.5764, 0.8625], ["O", 0.7255, 0.1416, 0.7396], ["O", 0.0753, 0.1635, 0.9737], ["Al", 0.8587, 0.9551, 0.8005], ["Hf", 0.8958, 0.6685, 0.8555], ["O", 0.9492, 0.059, 0.7179], ["Al", 0.4893, 0.1063, 0.6594], ["O", 0.8276, 0.5413, 0.5383], ["Hf", 0.336, 0.3283, 0.5956], ["Al", 0.6819, 0.5968, 0.5236], ["O", 0.4675, 0.3452, 0.8881], ["O", 0.2045, 0.6356, 0.7679]]}, "structure_after_r2scan": {"lattice_angstrom": [[11.336, 0.0, 0.0], [0.0, 11.336, 0.0], [0.0, 0.0, 31.345]], "sites_fractional": [["Ga", 0.9828, 0.9901, 0.4558], ["Ga", 0.2641, 0.3062, 0.4736], ["Ga", 0.9887, 0.5003, 0.4455], ["Ga", 0.2202, 0.7441, 0.4553], ["Ga", 0.4678, 0.9574, 0.4519], ["Ga", 0.7765, 0.2793, 0.4472], ["Ga", 0.4892, 0.5116, 0.4424], ["Ga", 0.7707, 0.7759, 0.4517], ["As", 0.1298, 0.369, 0.4119], ["As", 0.3642, 0.13, 0.4203], ["As", 0.1138, 0.8774, 0.4086], ["As", 0.3514, 0.626, 0.4034], ["As", 0.6258, 0.3807, 0.4055], ["As", 0.8729, 0.1234, 0.4076], ["As", 0.6234, 0.8738, 0.4061], ["As", 0.8653, 0.6296, 0.4045], ["Ga", 0.002, 0.2456, 0.3635], ["Ga", 0.2497, 0.0033, 0.3663], ["Ga", 0.9996, 0.75, 0.3617], ["Ga", 0.2428, 0.4907, 0.3607], ["Ga", 0.4947, 0.2425, 0.3659], ["Ga", 0.7479, 0.0012, 0.3613], ["Ga", 0.4952, 0.7456, 0.3619], ["Ga", 0.7477, 0.5011, 0.3596], ["As", 0.125, 0.125, 0.3165], ["As", 0.375, 0.375, 0.3165], ["As", 0.125, 0.625, 0.3165], ["As", 0.375, 0.875, 0.3165], ["As", 0.625, 0.125, 0.3165], ["As", 0.875, 0.375, 0.3165], ["As", 0.625, 0.625, 0.3165], ["As", 0.875, 0.875, 0.3165], ["Ga", 0.0, 0.0, 0.2713], ["Ga", 0.25, 0.25, 0.2713], ["Ga", 0.0, 0.5, 0.2713], ["Ga", 0.25, 0.75, 0.2713], ["Ga", 0.5, 0.0, 0.2713], ["Ga", 0.75, 0.25, 0.2713], ["Ga", 0.5, 0.5, 0.2713], ["Ga", 0.75, 0.75, 0.2713], ["As", 0.125, 0.375, 0.226], ["As", 0.375, 0.125, 0.226], ["As", 0.125, 0.875, 0.226], ["As", 0.375, 0.625, 0.226], ["As", 0.625, 0.375, 0.226], ["As", 0.875, 0.125, 0.226], ["As", 0.625, 0.875, 0.226], ["As", 0.875, 0.625, 0.226], ["Ga", 0.0, 0.25, 0.1808], ["Ga", 0.25, 0.0, 0.1808], ["Ga", 0.0, 0.75, 0.1808], ["Ga", 0.25, 0.5, 0.1808], ["Ga", 0.5, 0.25, 0.1808], ["Ga", 0.75, 0.0, 0.1808], ["Ga", 0.5, 0.75, 0.1808], ["Ga", 0.75, 0.5, 0.1808], ["As", 0.125, 0.125, 0.1356], ["As", 0.375, 0.375, 0.1356], ["As", 0.125, 0.625, 0.1356], ["As", 0.375, 0.875, 0.1356], ["As", 0.625, 0.125, 0.1356], ["As", 0.875, 0.375, 0.1356], ["As", 0.625, 0.625, 0.1356], ["As", 0.875, 0.875, 0.1356], ["Ga", 0.0003, 0.0014, 0.0904], ["Ga", 0.2504, 0.2492, 0.0891], ["Ga", 0.0034, 0.502, 0.0905], ["Ga", 0.2509, 0.7509, 0.0891], ["Ga", 0.5003, 0.0025, 0.0877], ["Ga", 0.7483, 0.2473, 0.0914], ["Ga", 0.5015, 0.502, 0.0898], ["Ga", 0.7493, 0.7483, 0.0898], ["As", 0.1306, 0.3815, 0.0437], ["As", 0.3725, 0.1277, 0.0409], ["As", 0.1277, 0.8817, 0.0448], ["As", 0.3781, 0.6259, 0.0423], ["As", 0.6294, 0.3739, 0.0466], ["As", 0.8705, 0.1222, 0.0455], ["As", 0.6342, 0.8767, 0.0409], ["As", 0.8792, 0.6255, 0.0452], ["Ga", 0.9881, 0.2618, 0.0055], ["Ga", 0.2549, 0.9925, 0.995], ["Ga", 0.0085, 0.7507, 0.0018], ["Ga", 0.2741, 0.4827, 0.9968], ["Ga", 0.5033, 0.2579, 0.9997], ["Ga", 0.7908, 0.9721, 0.9962], ["Ga", 0.4821, 0.7753, 0.9993], ["Ga", 0.7821, 0.4696, 0.005], ["Hf", 0.1404, 0.6294, 0.908], ["Al", 0.729, 0.2078, 0.8438], ["O", 0.2861, 0.0116, 0.7725], ["O", 0.7592, 0.6229, 0.7655], ["O", 0.8862, 0.3652, 0.9757], ["O", 0.8509, 0.6119, 0.6289], ["O", 0.3925, 0.434, 0.6389], ["Hf", 0.1234, 0.9909, 0.7419], ["Al", 0.6322, 0.1814, 0.5409], ["O", 0.5479, 0.6204, 0.4841], ["Hf", 0.6982, 0.7131, 0.6299], ["Al", 0.343, 0.2568, 0.8664], ["O", 0.6568, 0.0353, 0.5502], ["O", 0.5961, 0.1836, 0.9625], ["Al", 0.4974, 0.3803, 0.5206], ["O", 0.1678, 0.8184, 0.7405], ["Hf", 0.1192, 0.1468, 0.916], ["Al", 0.9258, 0.5782, 0.5772], ["O", 0.3921, 0.139, 0.8366], ["O", 0.955, 0.7246, 0.5517], ["O", 0.352, 0.9365, 0.5756], ["O", 0.5844, 0.0208, 0.6217], ["Al", 0.5017, 0.0312, 0.8518], ["O", 0.0529, 0.3914, 0.7778], ["Hf", 0.4553, 0.5902, 0.5989], ["O", 0.2339, 0.0045, 0.9336], ["Al", 0.0877, 0.3692, 0.5639], ["Al", 0.0786, 0.662, 0.5231], ["O", 0.1036, 0.9618, 0.6759], ["Hf", 0.2315, 0.0031, 0.6233], ["O", 0.2023, 0.7543, 0.5198], ["O", 0.9658, 0.6383, 0.7989], ["O", 0.3288, 0.7293, 0.6813], ["Al", 0.0178, 0.098, 0.5465], ["Al", 0.9947, 0.0857, 0.8356], ["O", 0.8837, 0.3887, 0.4735], ["O", 0.372, 0.8188, 0.4615], ["O", 0.8117, 0.3278, 0.7488], ["O", 0.4595, 0.4894, 0.8166], ["O", 0.0092, 0.9787, 0.7943], ["O", 0.103, 0.1889, 0.839], ["Al", 0.121, 0.3232, 0.7336], ["O", 0.0115, 0.3134, 0.6927], ["O", 0.52, 0.7568, 0.9408], ["O", 0.6267, 0.6159, 0.5782], ["O", 0.097, 0.6577, 0.968], ["Al", 0.9484, 0.9177, 0.6828], ["O", 0.9422, 0.4216, 0.5981], ["Hf", 0.9263, 0.4562, 0.6606], ["O", 0.5408, 0.9969, 0.7951], ["O", 0.2743, 0.3246, 0.8214], ["O", 0.1794, 0.5129, 0.8505], ["O", 0.361, 0.1612, 0.6268], ["O", 0.2465, 0.2601, 0.9079], ["O", 0.1224, 0.0863, 0.5872], ["Hf", 0.3644, 0.875, 0.9146], ["Al", 0.6982, 0.2559, 0.6381], ["O", 0.8035, 0.1385, 0.6492], ["O", 0.7394, 0.5243, 0.9512], ["O", 0.5534, 0.9909, 0.7049], ["Hf", 0.3126, 0.1924, 0.7771], ["Hf", 0.4617, 0.4913, 0.6944], ["O", 0.638, 0.2994, 0.8104], ["O", 0.0817, 0.6239, 0.4691], ["O", 0.4219, 0.4557, 0.5602], ["Al", 0.7656, 0.7551, 0.7364], ["O", 0.4336, 0.7351, 0.5502], ["O", 0.5526, 0.5941, 0.6559], ["O", 0.4945, 0.0014, 0.9097], ["O", 0.489, 0.237, 0.541], ["O", 0.9778, 0.2564, 0.5463], ["O", 0.0107, 0.7642, 0.8896], ["O", 0.4012, 0.9008, 0.8469], ["Hf", 0.6195, 0.2781, 0.746], ["O", 0.4086, 0.3825, 0.9786], ["O", 0.5353, 0.8981, 0.5041], ["Hf", 0.8673, 0.1993, 0.7064], ["Al", 0.4028, 0.437, 0.926], ["Al", 0.4023, 0.9181, 0.7909], ["O", 0.4597, 0.2096, 0.748], ["Hf", 0.7699, 0.007, 0.6047], ["O", 0.2207, 0.318, 0.5305], ["O", 0.7804, 0.7515, 0.9081], ["O", 0.0006, 0.3015, 0.901], ["O", 0.3633, 0.8742, 0.9813], ["Al", 0.4753, 0.7535, 0.4967], ["O", 0.7874, 0.3574, 0.6658], ["O", 0.6378, 0.1037, 0.8675], ["O", 0.8965, 0.4166, 0.8357], ["O", 0.1552, 0.1719, 0.7427], ["O", 0.9938, 0.0311, 0.8882], ["O", 0.7355, 0.2238, 0.5012], ["O", 0.0644, 0.0638, 0.4959], ["Al", 0.8446, 0.8342, 0.5355], ["Hf", 0.8668, 0.4821, 0.775], ["O", 0.2669, 0.5115, 0.9374], ["O", 0.8768, 0.88, 0.4799], ["O", 0.2706, 0.3696, 0.7417], ["O", 0.1014, 0.6415, 0.6757], ["O", 0.9645, 0.5503, 0.8956], ["O", 0.5749, 0.2263, 0.6698], ["O", 0.0676, 0.5285, 0.551], ["Al", 0.6229, 0.0799, 0.9245], ["O", 0.5946, 0.434, 0.7248], ["Al", 0.2995, 0.7142, 0.7378], ["O", 0.8456, 0.8552, 0.8426], ["O", 0.9147, 0.8694, 0.9742], ["O", 0.2629, 0.7454, 0.8973], ["Hf", 0.047, 0.675, 0.7377], ["O", 0.8969, 0.9915, 0.5594], ["O", 0.6419, 0.4315, 0.5165], ["O", 0.1739, 0.3517, 0.6097], ["O", 0.3724, 0.9707, 0.6665], ["O", 0.7402, 0.7272, 0.507], ["O", 0.3897, 0.5796, 0.7412], ["O", 0.5248, 0.7937, 0.6235], ["O", 0.9423, 0.5344, 0.7191], ["O", 0.2873, 0.6496, 0.601], ["O", 0.418, 0.8122, 0.7511], ["O", 0.7543, 0.0006, 0.9384], ["Al", 0.6353, 0.0026, 0.7504], ["Hf", 0.5834, 0.4354, 0.8543], ["Hf", 0.297, 0.4902, 0.7925], ["Hf", 0.8931, 0.8908, 0.9094], ["O", 0.1821, 0.8325, 0.6108], ["O", 0.7299, 0.3183, 0.8843], ["Hf", 0.0727, 0.3705, 0.8429], ["Hf", 0.4801, 0.8376, 0.6852], ["O", 0.4091, 0.3928, 0.4742], ["O", 0.515, 0.5318, 0.9063], ["O", 0.8414, 0.1078, 0.8224], ["Hf", 0.8636, 0.4093, 0.9105], ["Al", 0.2848, 0.7877, 0.5673], ["O", 0.7234, 0.8359, 0.58], ["Al", 0.2093, 0.7096, 0.6451], ["Hf", 0.8247, 0.3542, 0.5368], ["O", 0.6653, 0.7667, 0.6932], ["O", 0.9191, 0.7974, 0.7205], ["Hf", 0.5299, 0.9122, 0.5707], ["O", 0.7459, 0.8969, 0.7636], ["O", 0.8401, 0.8909, 0.6457], ["O", 0.7113, 0.2626, 0.5823], ["Hf", 0.6478, 0.6444, 0.9199], ["O", 0.7136, 0.5693, 0.8631], ["O", 0.7198, 0.1289, 0.7394], ["O", 0.0731, 0.1579, 0.974], ["Al", 0.8512, 0.9514, 0.7998], ["Hf", 0.8833, 0.673, 0.8549], ["O", 0.9422, 0.0443, 0.7185], ["Al", 0.4861, 0.0924, 0.6592], ["O", 0.8204, 0.5302, 0.5406], ["Hf", 0.3317, 0.3138, 0.5943], ["Al", 0.6768, 0.5869, 0.5243], ["O", 0.4598, 0.3346, 0.8874], ["O", 0.1964, 0.6219, 0.768]]}, "definitions": "The barrier for holes is the channel's valence edge less the insulator's, and that for electrons is the insulator's conduction edge less the channel's. By our own rule, the glass's valence edge passes over one filled level for every 20 anions, which in oxides usually puts it 0.2 to 0.7 eV under the highest, and with nitrogen can put it further. Its conduction edge passes over up to as many empty levels that are spread over fewer than ten atoms.", "run_times": ["r²SCAN and HSE06 on the channel's crystal in our DFT code (8 atoms): 46 s on 16 vCPUs (Intel Xeon).", "melt, quench and vibrations of the glass with PET-MAD, 6 runs (110 atoms): 1,183 to 3,055 s each on 4 vCPUs (AMD EPYC, Intel Xeon).", "r²SCAN relaxation of the glass in our DFT code, 6 runs (110 atoms): 103 to 421 s each on 16 vCPUs (AMD EPYC, Intel Xeon).", "levels of the glass in our DFT code, once with HSE06 and twice with dielectric-dependent PBE0, 6 runs (110 atoms): 289 to 497 s each on 16 vCPUs (AMD EPYC).", "melt and quench of the insulator on the channel with PET-MAD, 10 runs (243 atoms): 482 to 1,352 s each on 16 vCPUs (AMD EPYC, Intel Xeon).", "r²SCAN relaxation of the stack in our DFT code, 10 runs (243 atoms): 328 to 723 s each on 16 vCPUs (AMD EPYC, Intel Xeon)."]}